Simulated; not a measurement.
{"subject": "Diffusion of one Ag adatom on fcc Co(111)", "series": ["Adatoms on fcc Co(111), in which the adatom changes", "Ag adatoms on metals' close-packed faces, in which the substrate's metal changes"], "substrate": "The cell has Co₆₄ and one adatom, in 10.06 × 10.06 Å at 60°, and is 21.9 Å high. It was cut from the fcc crystal (a = 3.557 Å in RPBE), with close-packed rows along x, and its lowest 32 atoms are held. In RPBE the slab's moments of over 0.3 μB are all parallel. The clean slab was relaxed in each semilocal method, also from one random shake, which found nothing lower by over 0.02 eV. No other reconstruction was tried, whatever the real face does.", "method": {"RPBE": "Plane-wave PAW in the DFT code, with a cutoff of 420 eV (the middle of a smooth one), 3 × 3 k-points centred on Γ, Gaussian smearing of 0.15 eV extrapolated to zero, and a dipole correction. Spin is collinear, with a free moment. Each site and saddle is converged to 0.03 eV/Å on DFT's own forces, and each saddle's DFT curvature along its path is negative or nearly zero, unless a doubt says otherwise. Forces had an SCF tolerance of 1e-6 eV an atom, which is looser than the default. Each energy had the default, and the program's search for lower electronic states. In a magnetic slab that search keeps the order of the slab's moments.", "r²SCAN+rVV10": "Converged in the same way at its own lattice constant (-1.5%), with a cutoff of 510 eV. Its points began at RPBE's, and it had no search of its own for other sites or paths.", "search": "The learned potential PET-OMat-S v1.0.0, corrected to this case's 12 RPBE points, proposed the structures. From 6 unlike places it found 2 sites and traced 1 path between sites, and 4 exchanges with one surface atom, of which DFT followed the lowest if it came within about 0.6 eV of the hops. Every energy here is DFT's, but which sites a saddle joins, and the stability of each point in other directions, rest on that corrected potential. An exchange that DFT didn't follow can still end far below the adatom's lowest site.", "left_out": "The energies have no zero-point or thermal part, and no spin–orbit coupling. The cell is neutral, and the surface has no defects but those named."}, "known_errors": ["Against 87 measured barriers on flat faces, mostly of metals, r²SCAN+rVV10's median error is 26% (0.08 eV), more often too high than too low, which misses our mark of 20%. Between cases that share an adatom or a substrate and differ by over 0.1 eV, it has the right order in 169 of 186 pairs, with a mean error of 47% of the mean difference. The measurements have errors too, and those of different laboratories sometimes differ severalfold. On the 67 that all three have, the median errors are 25% in r²SCAN+rVV10, 26% in PBEsol and 19% in RPBE.", "Against 26 measured adsorption energies of metal atoms, nearly all on metals, r²SCAN+rVV10's median error is 26% (0.53 eV; always guessing the measured median gives 15%), and it binds too strongly in 21. That misses our mark of 10%.", "A harder search from other starts, begun on another potential, was made for 24 random cases of this sort. It changed none of 31 barriers by over 0.03 eV, and 2 more had a value in only one of the searches. Rearranged structures are only met by chance, and it met one over 0.1 eV below the usual search's lowest in 1 of those cases. In one its lowest site was 1.6 eV (20%) higher.", "In 15 random cases on flat metals, two more layers with a finer k-mesh and more vacuum changed barriers by a mean of 0.01 eV (2% of their mean size) and at most 0.03 eV, and adsorption energies by a mean of 0.04 eV (1% or less of their mean size) and at most 0.14 eV. In 1 case the larger cell gave no barrier. In one more the two cells' lowest sites were unlike structures, 2.8 eV apart.", "In 11 random cases on flat metals, a wider cell changed barriers by a mean of 0.01 eV (3% of their mean size) and at most 0.07 eV, and adsorption energies by a mean of 0.04 eV (1% of their mean size) and at most 0.11 eV. In one more the two cells' lowest sites were unlike structures, 1.1 eV apart."], "meanings": "An adsorption energy is from the clean slab and the free atom, and is negative where the atom binds. A barrier for hopping is the highest saddle on the lowest route that was found from the adatom's lowest site to a copy of it, less that site's energy. A structure counts as rearranged, and not as a site, if an atom of the slab has left its place, or if the adatom lies over 2 Å below where it would touch the slab from above (by covalent radii).", "energies_eV": {"barrier for hopping, in the easiest direction": {"RPBE": 0.036, "r²SCAN+rVV10": 0.04}, "adsorption energy": {"RPBE": -1.985, "r²SCAN+rVV10": -2.886}}, "rates_per_second": {"about": "At 25, 100, 250 and 400 °C, for crossing one copy of that saddle from the site that its barrier counts from, by transition-state theory with no tunnelling or recrossing. Every method takes RPBE's prefactors, which treat the adatom alone, on a held slab, as a quantum harmonic oscillator. The prefactors haven't been checked against measurements, and an error of 0.1 eV in a barrier changes a rate 49-fold at 25 °C and 5.6-fold at 400 °C.", "hopping, in the easiest direction": {"prefactor": "9.3e11, 9.3e11, 9.3e11, 9.3e11 (from vibrations of 1.3, 1.3 and 3.6 THz at the site, and 1.7 and 3.7 THz across the saddle)", "RPBE": "2.3e11, 3.0e11, 4.2e11, 5.0e11", "r²SCAN+rVV10": "2.0e11, 2.7e11, 3.8e11, 4.7e11"}}, "routes_in_RPBE": {"barrier for hopping, in the easiest direction": "Routes of this height span the whole plane. On the corrected potential one of them has 2 moves, of 1.4 and 1.5 Å, and advances by (-1.3, -2.2) Å."}, "sites_and_saddles_in_RPBE": {"lowest site": {"place": "an hcp hollow (above an atom of the second layer)", "nearest_neighbours_A": "3 Co at 2.66", "height_over_the_clean_slab's_outermost_atom_A": 2.22, "most_displaced_atom_of_the_slab": "Co, by 0.02 Å", "adatom's_Bader_charge_e": 0.0, "adatom's_Hirshfeld_moment_muB_along_the_top_layer's": 0.0, "change_in_the_work_function_eV": -0.55, "atoms_around_the_adatom_A": "Ag 0.00 0.00 0.00; Co 0.00 -1.47 -2.22; Co -1.27 0.74 -2.22; Co 1.27 0.74 -2.22; Co -2.51 -1.45 -2.21; Co 2.51 -1.45 -2.21; Co 0.00 2.90 -2.21"}, "saddle of the hop": {"energy_over_the_lowest_site_eV": 0.036, "place": "a bridge", "nearest_neighbours_A": "2 Co at 2.60, 1 Co at 3.05, 1 Co at 3.09", "height_over_the_clean_slab's_outermost_atom_A": 2.23, "most_displaced_atom_of_the_slab": "Co, by 0.05 Å", "adatom's_Bader_charge_e": 0.0, "adatom's_Hirshfeld_moment_muB_along_the_top_layer's": -0.01, "change_in_the_work_function_eV": -0.55, "adatom's_rough_share_of_the_motion_along_the_path": 1.0, "atoms_around_the_adatom_A": "Ag 0.00 0.00 0.00; Co 0.67 -1.10 -2.25; Co -0.62 1.13 -2.25; Co -1.84 -1.06 -2.19; Co 1.89 1.09 -2.18; Co -0.61 -3.26 -2.22; Co -3.12 1.10 -2.22; Co 0.66 3.29 -2.22; Co 3.18 -1.08 -2.22"}, "other site 1": {"energy_over_the_lowest_site_eV": 0.007, "place": "an fcc hollow (above no atom of the second layer)", "nearest_neighbours_A": "1 Co at 2.66, 2 Co at 2.67", "height_over_the_clean_slab's_outermost_atom_A": 2.23, "most_displaced_atom_of_the_slab": "Co, by 0.02 Å", "adatom's_Bader_charge_e": 0.0, "adatom's_Hirshfeld_moment_muB_along_the_top_layer's": -0.01, "change_in_the_work_function_eV": -0.55, "atoms_around_the_adatom_A": "Ag 0.00 0.00 0.00; Co 1.27 -0.73 -2.23; Co -1.27 -0.73 -2.23; Co 0.00 1.47 -2.23; Co 0.00 -2.90 -2.21; Co 2.51 1.45 -2.21; Co -2.51 1.45 -2.21"}}, "clean_surface": {"work_function_eV": {"RPBE": 4.82, "r²SCAN+rVV10": 5.2}, "top_layer's_d_band_centre_from_the_Fermi_level_eV": {"RPBE": {"Co": -1.34}}, "largest_Hirshfeld_moment_of_an_atom_muB": {"RPBE": 1.76, "r²SCAN+rVV10": 1.86}}, "free_atom": {"moment_muB": {"RPBE": 1.0, "r²SCAN+rVV10": 1.0}}, "run_times": ["r²SCAN+rVV10 relaxation of a bulk metal in the DFT code (1 atoms): 13 s on 8 vCPUs (AMD EPYC).", "r²SCAN+rVV10 relaxation of a clean slab (64 atoms): 470 s on 16 vCPUs (AMD EPYC).", "RPBE relaxation of a bulk metal in the DFT code (1 atoms): 6 s on 8 vCPUs (AMD EPYC).", "RPBE relaxation of a clean slab, 2 runs (64 atoms): 52 to 285 s each on 16 vCPUs (Intel Xeon).", "search for sites and paths on the learned potential PET-OMat-S v1.0.0 (65 atoms): 115 s on 8 vCPUs (AMD EPYC).", "RPBE single points that steer the search in the DFT code, 3 runs (65 atoms): 13 to 14 s each on one H100.", "search for sites and paths on the learned potential PET-OMat-S v1.0.0, corrected to the DFT points so far, 2 runs (65 atoms): 89 to 132 s each on 8 vCPUs (Intel Xeon).", "RPBE points that settle a minimum, and its search for lower states, in the DFT code, 2 runs (65 atoms): 29 to 46 s each on one H100.", "RPBE points that settle a saddle, and its search for lower states, in the DFT code (65 atoms): 28 s on one H100.", "RPBE single point of a clean slab, with the search for lower states, in the DFT code (64 atoms): 154 s on 16 vCPUs (AMD EPYC).", "RPBE states of a free atom in the DFT code (1 atoms): 10 s on 8 vCPUs (AMD EPYC).", "RPBE single points for the adatom's vibrations in the DFT code, 2 runs (65 atoms): 23 to 33 s each on one H100.", "r²SCAN+rVV10 single point of a clean slab, with the search for lower states, in the DFT code (64 atoms): 532 s on 16 vCPUs (Intel Xeon).", "r²SCAN+rVV10 states of a free atom in the DFT code (1 atoms): 31 s on 8 vCPUs (AMD EPYC).", "r²SCAN+rVV10 points that settle a minimum, and its search for lower states, in the DFT code, 2 runs (65 atoms): 38 to 44 s each on one H100.", "r²SCAN+rVV10 points that settle a saddle, and its search for lower states, in the DFT code (65 atoms): 51 s on one H100."]}